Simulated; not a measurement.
{"formula": "Li2HgGeO4", "space_group": "I-42m", "property": "electric field gradients and quadrupole couplings", "method": {"name": "r²SCAN", "program": "dft", "known_error": "These runs use's own PAW data, which differ from the ground state's."}, "notes": ["The gradients are for atoms at rest. Vzz is the tensor's principal value of largest size. A coupling is the size of eQVzz/h, for the isotope's tabulated quadrupole moment Q (Stone, IAEA, INDC(NDS)-0833, 2021).", "Spin–orbit coupling is left out, which can move the gradients at and beside Hg. In our tests it moved some heavy elements' by next to nothing, and Bi's in Bi₂Se₃ by over half.", "We haven't compared a gradient at Hg with measurement, so the known error doesn't cover it.", "The remaining notes are on the crystal's structure and ground state.", "The gap in r²SCAN is typically 20 to 30% too narrow, by our tests."], "caution": "Some of these results are doubtful; see the notes after them.", "values": {"sites": {"Li": {"Vzz_1e21_V_per_m2": 0.096, "asymmetry": 0.0, "isotope": "7Li", "quadrupole_coupling_size_MHz": 0.093, "highest_NQR_line_MHz": 0.047}, "Hg": {"Vzz_1e21_V_per_m2": 21.9, "asymmetry": 0.0, "Vzz_axis": "along c", "isotope": "201Hg", "quadrupole_coupling_size_MHz": 205, "highest_NQR_line_MHz": 102}, "Ge": {"Vzz_1e21_V_per_m2": -0.85, "asymmetry": 0.0, "isotope": "73Ge", "quadrupole_coupling_size_MHz": 4.02, "highest_NQR_line_MHz": 0.67}, "O": {"Vzz_1e21_V_per_m2": 7.78, "asymmetry": 0.92, "isotope": "17O", "quadrupole_coupling_size_MHz": 4.82, "highest_NQR_line_MHz": 1.29}}}, "structure": {"cell": {"a": 4.802, "c": 8.149}, "sites": [["Li", "4d", 0, 0.5, 0.25], ["Hg", "2a", 0, 0, 0], ["Ge", "2b", 0, 0, 0.5], ["O", "8i", 0.2069, 0.2069, 0.3692]], "relaxed_in": "r²SCAN", "starting_structure": "a calculated one, made by putting other elements into a structure from the Materials Project or the Crystallography Open Database and relaxing it with the learned potential PET-OMat"}, "ground_state": {"method": "r²SCAN", "program": "dft", "energy_above_hull_meV_per_atom": 20, "magnetic_order": "none"}, "notes_on_the_results": {"notes": ["Where the asymmetry is near 1, Vzz's sign and axis say little."]}, "run_times": {"this_property": ["r²SCAN single point with electric field gradients (8 atoms, 432 k-points): 7 s on 4 vCPUs (Intel Xeon)."]}}